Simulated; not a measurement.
{"material": "amorphous Si₉₅Zn₅ oxide", "family": "silicate glasses and oxynitrides", "design": {"base": "Si", "second": "Zn", "second_percent": 5, "third": null, "third_percent": 0, "fourth": null, "fourth_percent": 0, "nitrogen": 0}, "nominal_atomic_percent": {"O": 66.1, "Si": 32.2, "Zn": 1.69}, "method": "One cell of this glass, which learned potentials quenched from the melt and DFT then relaxed. One cell's values scatter about the glass's. Springs kept the hot anions from pairing. So fast a quench leaves more disorder than a real glass has, and the composition may really crystallise or unmix. VASP then calculated the cells in r²SCAN+rVV10 at one k-point, without spin. A cell counts as relaxed if no force is over 0.15 eV/Å. A learned potential proposes how the ions follow a strain or a field, and directions in which it slides are pinned. That can leave one cell's modulus a fifth too high. The moduli are Voigt's averages, an upper bound. Neighbours are counted within 1.32 times the cation's usual distance to its three nearest anions, and their means are over the cations. The mean bond length averages each kind of bond's median. The formation energy is from the elements' crystals and molecules, whose runs had their own cutoff and k-meshes, with no correction. The electrons' responses are plain r²SCAN's. The spectrum is of independent electrons on a finer mesh, with the empty bands raised by HSE06's shift. Tauc's line is fitted where α is 30,000 to 200,000 per cm, and no gap is given where it ends well below the cells' lowest transitions. The index is at 633 nm, from ε∞ in a finite field, with that spectrum's dispersion.", "check_against_measurements": {"summary": "Against measurements on dense films and bulk glasses of oxides and oxynitrides, this method's mean error, and its root-mean-square error in a change, were: density 1% low and 5% (45 cases); Young's modulus 18% low and 21% (29 cases); index 1% high and 3% (34 cases); dielectric constant κ 3% low and 37% (76 cases); Tauc gap 13% low and 23% (31 cases, and 1 with no value). Over amorphous materials of all sorts, they were 1% high and 2% for 50 bond lengths, and 1% high and 13% for 53 coordination numbers. No formation energy or thermal conductivity was compared.", "properties": {"density": {"bar": "met", "least_change_taken_as_resolved": "12%"}, "Young's modulus": {"bar": "missed, with an error in a change of 21% (23% among films), against a bar of 11% and 64% for predicting no change", "least_change_taken_as_resolved": "26%"}, "refractive index": {"bar": "missed, with an error in a change of 4.1% among films, against a bar of 3.5% and 19% for predicting no change", "least_change_taken_as_resolved": "7%"}, "dielectric constant κ": {"bar": "missed, with an error in a change of 37% (45% among films), against a bar of 15% and 90% for predicting no change", "least_change_taken_as_resolved": "57%"}, "Tauc gap": {"bar": "missed, with an error in a change of 23%, against a bar of 9% and 39% for predicting no change", "least_change_taken_as_resolved": "26%"}, "mean bond length": {"bar": "missed, with an error in a change of 2.7% among films, against a bar of 2% and 22% for predicting no change", "least_change_taken_as_resolved": "4%"}, "mean coordination number": {"bar": "missed, with an error in a change of 13% (15% among films), against a bar of 10% and 69% for predicting no change", "least_change_taken_as_resolved": "17%"}}}, "atoms_in_the_cell": {"O": 67, "Si": 33, "Zn": 1}, "density_g_per_cm3": 2.245, "youngs_modulus_gpa": 57.531, "mean_coordination": 3.971, "mean_bond_length_angstrom": 1.623, "formation_energy_ev_per_atom": -2.932, "static_dielectric_constant": 3.892, "refractive_index": 1.464, "tauc_gap_ev": 7.544, "bulk_modulus_gpa": 29.01, "shear_modulus_gpa": 24.597, "electronic_dielectric_constant": 2.121, "hse06_gap_between_levels_at_gamma_ev": 6.872, "failures": [], "structure_from_the_learned_potential": {"cubic_cell_side_angstrom": 11.594, "positions_angstrom": {"O": [[9.526, 3.699, 7.701], [10.43, 8.436, 5.217], [5.001, 2.424, 1.533], [3.218, 10.609, 8.452], [5.923, 7.94, 6.679], [6.882, 10.13, 4.812], [6.086, 1.888, 8.491], [3.389, 6.873, 2.522], [4.569, 6.476, 4.894], [5.514, 8.363, 3.354], [9.841, 4.102, 10.292], [8.823, 9.167, 0.072], [5.293, 2.412, 5.982], [2.699, 10.808, 11.162], [9.849, 7.499, 1.872], [0.509, 3.94, 8.054], [2.748, 4.898, 8.91], [7.977, 10.8, 7.201], [1.725, 8.385, 3.778], [3.599, 1.545, 7.836], [7.144, 8.917, 8.815], [7.72, 2.568, 1.856], [7.03, 11.382, 9.674], [5.128, 5.939, 9.663], [11.129, 8.685, 7.771], [6.55, 1.936, 11.126], [7.431, 7.032, 0.877], [11.161, 5.7, 3.378], [11.267, 4.267, 5.644], [6.958, 3.354, 4.179], [7.458, 1.027, 5.351], [5.508, 1.117, 3.666], [2.963, 1.606, 3.219], [2.61, 10.796, 4.265], [1.527, 11.448, 1.957], [7.346, 6.341, 8.276], [4.124, 11.464, 1.677], [1.26, 9.298, 6.073], [9.379, 5.925, 5.263], [5.258, 4.665, 7.698], [0.657, 6.533, 8.86], [3.676, 6.807, 7.402], [2.706, 9.115, 1.46], [11.063, 10.68, 11.349], [11.208, 2.576, 0.394], [8.58, 1.904, 9.437], [7.783, 9.247, 2.364], [10.873, 10.903, 6.135], [6.463, 4.439, 0.529], [5.683, 5.853, 2.545], [11.074, 1.881, 6.613], [0.82, 4.505, 10.587], [1.661, 0.45, 6.572], [9.371, 10.293, 9.375], [8.116, 5.082, 2.448], [1.371, 0.278, 9.199], [1.499, 8.999, 9.56], [10.773, 5.2, 0.866], [9.558, 3.576, 3.827], [7.892, 7.74, 4.356], [0.546, 0.858, 4.31], [10.768, 8.231, 10.294], [3.714, 8.814, 5.603], [8.564, 7.972, 6.832], [7.389, 4.12, 9.367], [5.524, 11.547, 6.729], [0.874, 7.138, 1.621]], "Si": [[7.201, 7.804, 7.656], [1.151, 4.999, 9.097], [4.462, 7.497, 6.157], [2.359, 9.335, 4.916], [7.887, 10.354, 8.767], [0.24, 8.077, 9.094], [7.045, 1.397, 9.694], [6.988, 8.927, 3.74], [0.197, 0.631, 5.905], [2.771, 10.692, 1.168], [6.294, 2.015, 4.772], [11.066, 4.039, 11.368], [11.044, 6.393, 1.911], [2.138, 7.862, 2.311], [6.965, 11.214, 6.011], [2.144, 10.462, 9.699], [8.125, 3.594, 3.077], [6.359, 5.207, 8.813], [8.491, 8.213, 1.314], [4.401, 1.263, 2.502], [11.265, 9.325, 6.299], [4.781, 6.9, 3.338], [4.082, 5.596, 8.407], [5.117, 1.455, 7.279], [10.983, 3.449, 7.005], [1.866, 0.42, 3.471], [6.429, 2.836, 0.853], [8.877, 3.486, 9.176], [10.033, 9.634, 10.706], [6.907, 5.65, 1.53], [2.473, 0.401, 7.946], [9.1, 7.505, 5.391], [10.331, 4.87, 4.481]], "Zn": [[11.198, 0.849, 11.573]]}}, "structure_relaxed_by_dft": {"cubic_cell_side_angstrom": 11.515, "positions_angstrom": {"O": [[9.464, 3.715, 7.663], [10.366, 8.351, 5.116], [4.957, 2.468, 1.528], [3.172, 10.532, 8.325], [5.884, 7.88, 6.656], [6.798, 10.071, 4.785], [6.002, 1.873, 8.471], [3.375, 6.799, 2.443], [4.499, 6.447, 4.863], [5.441, 8.32, 3.299], [9.808, 3.974, 10.274], [8.762, 9.153, 0.063], [5.24, 2.447, 5.961], [2.703, 10.749, 11.034], [9.779, 7.482, 1.874], [0.533, 3.814, 8.046], [2.759, 4.829, 8.888], [7.891, 10.724, 7.166], [1.749, 8.298, 3.75], [3.515, 1.571, 7.789], [7.14, 8.818, 8.796], [7.684, 2.55, 1.863], [6.967, 11.269, 9.644], [5.126, 5.927, 9.603], [11.049, 8.558, 7.684], [6.522, 1.908, 11.077], [7.371, 7.021, 0.878], [11.124, 5.687, 3.367], [11.243, 4.276, 5.641], [6.938, 3.376, 4.178], [7.398, 1.044, 5.335], [5.445, 1.154, 3.657], [2.896, 1.652, 3.176], [2.569, 10.744, 4.172], [1.485, 11.428, 1.864], [7.352, 6.259, 8.19], [4.09, 11.431, 1.654], [1.244, 9.265, 6.011], [9.292, 5.857, 5.213], [5.236, 4.625, 7.649], [0.64, 6.416, 8.811], [3.628, 6.765, 7.367], [2.687, 9.082, 1.44], [11.067, 10.559, 11.292], [11.186, 2.523, 0.528], [8.519, 1.846, 9.333], [7.726, 9.244, 2.35], [10.743, 10.808, 6.074], [6.456, 4.43, 0.511], [5.681, 5.784, 2.57], [10.925, 1.867, 6.533], [0.851, 4.416, 10.574], [1.609, 0.475, 6.472], [9.356, 10.248, 9.295], [8.118, 5.063, 2.431], [1.306, 0.245, 9.1], [1.491, 8.894, 9.474], [10.681, 5.163, 0.874], [9.553, 3.528, 3.806], [7.803, 7.672, 4.289], [0.469, 0.847, 4.226], [10.676, 8.136, 10.216], [3.705, 8.807, 5.579], [8.514, 7.945, 6.748], [7.355, 4.08, 9.355], [5.437, 11.493, 6.68], [0.863, 7.111, 1.566]], "Si": [[7.179, 7.735, 7.607], [1.162, 4.896, 9.076], [4.418, 7.467, 6.129], [2.351, 9.295, 4.866], [7.85, 10.271, 8.729], [0.229, 7.965, 9.018], [6.987, 1.362, 9.642], [6.91, 8.886, 3.702], [0.13, 0.623, 5.825], [2.757, 10.648, 1.117], [6.245, 2.046, 4.758], [11.018, 3.96, 11.363], [10.966, 6.368, 1.898], [2.134, 7.808, 2.264], [6.885, 11.152, 5.982], [2.117, 10.365, 9.589], [8.111, 3.578, 3.073], [6.344, 5.162, 8.762], [8.429, 8.203, 1.306], [4.349, 1.309, 2.486], [11.169, 9.237, 6.226], [4.74, 6.84, 3.303], [4.066, 5.559, 8.365], [5.038, 1.477, 7.245], [10.913, 3.422, 6.971], [1.81, 0.453, 3.403], [6.4, 2.833, 0.858], [8.831, 3.433, 9.133], [9.996, 9.568, 10.628], [6.891, 5.627, 1.531], [2.406, 0.406, 7.853], [9.024, 7.44, 5.311], [10.303, 4.837, 4.46]], "Zn": [[11.24, 0.784, 0.148]]}}, "run_times": ["melt and quench on the learned potential PET-MAD-S 1.6 (with VASP's single points, to correct its pressure), 6 runs (100 to 101 atoms): 3,277 to 8,249 s each on 4 vCPUs (AMD EPYC, Intel Xeon).", "r²SCAN+rVV10 relaxation in VASP, 6 runs (100 to 101 atoms): 782 to 1,248 s each on 16 vCPUs (AMD EPYC, Intel Xeon).", "r²SCAN response to a field in VASP, 4 runs (100 to 101 atoms): 673 to 1,471 s each on 16 vCPUs (AMD EPYC, Intel Xeon).", "r²SCAN response to a field in VASP (again, by damped steps, as the Born charges had missed their sum rule), 2 runs (100 to 101 atoms): 1,385 to 2,430 s each on 16 vCPUs (AMD EPYC).", "r²SCAN+rVV10 force constants in VASP, 4 runs (100 to 101 atoms): 1,100 to 1,558 s each on 16 vCPUs (AMD EPYC).", "r²SCAN+rVV10 elastic constants in VASP, 6 runs (100 to 101 atoms): 1,368 to 2,342 s each on 16 vCPUs (AMD EPYC, Intel Xeon).", "HSE06 levels in VASP, 4 runs (100 to 101 atoms): 155 to 209 s each on 16 vCPUs (AMD EPYC, Intel Xeon).", "r²SCAN optical spectrum in VASP, 4 runs (100 to 101 atoms): 340 to 589 s each on 16 vCPUs (AMD EPYC, Intel Xeon)."]}